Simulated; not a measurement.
{"formula": "Sr5O(AsO4)3", "space_group": "P6_3/m", "property": "infrared spectrum", "method": {"name": "r²SCAN, from the harmonic vibrations at Γ and the Born charges, with those charges from Berry phases, and with the electronic permittivity in HSE06", "program": "dft", "known_error": "In our tests of r²SCAN on 200 measured infrared and Raman lines of 41 crystals, half of the frequencies were within 1.6% and nine in ten within 7%, soft ones worst, but no intensity was compared with a measurement; none of those tests was on a magnet."}, "notes": ["In our tests HSE06's electronic permittivity was 5% below the measured one in MnO, and 7 to 25% below PBEsol+U's in four oxides.", "By symmetry, the optical modes are 12Ag + 8E1g + 13E2g, seen in Raman spectra alone; 8Au + 12E1u, seen in infrared spectra alone; and 9Bg + 12Bu + 8E2u, seen in neither.", "Only a few kinds of bond are examined in naming a mode's motion, so it may also stretch others.", "The lines are at their harmonic, transverse frequencies. Stability away from Γ wasn't calculated. Intensities are areas, averaged over directions and for a mole of the formula as it's written. A relative one has the largest as 100, and is null where symmetry forbids the line. Brackets give the direction of the field that is absorbed. Only the main shares of the kinetic energy are given.", "The remaining notes are on the crystal's structure and ground state.", "Where the moments lie on non-metals, the gap in r²SCAN can be far narrower than a hybrid functional's.", "r²SCAN can choose the wrong magnetic order, or give one to a crystal that really has none."], "values": {"infrared_active_lines": 20, "strongest_line_cm-1": 803, "its_intensity_km_per_mol": 2522, "total_intensity_km_per_mol": 9594, "highest_polar_longitudinal_frequency_cm-1": 875, "lines": [{"frequency_cm-1": 28, "symmetry": "E1g", "relative_intensity": null, "raman_active": true, "kinetic_energy": "O 49%, Sr 43%"}, {"frequency_cm-1": 41, "symmetry": "Bg", "relative_intensity": null, "raman_active": false, "kinetic_energy": "O 81%, Sr 19%", "motion": "turns AsO₄ groups"}, {"frequency_cm-1": 69, "symmetry": "E2g", "relative_intensity": null, "raman_active": true, "kinetic_energy": "Sr 69%, O 27%"}, {"frequency_cm-1": 70, "symmetry": "E1u (⊥ c)", "relative_intensity": 4, "raman_active": false, "kinetic_energy": "Sr 58%, O 30%"}, {"frequency_cm-1": 75, "symmetry": "Au (∥ c)", "relative_intensity": 2, "raman_active": false, "kinetic_energy": "O 93%", "motion": "turns AsO₄ groups"}, {"frequency_cm-1": 82, "symmetry": "E2u", "relative_intensity": null, "raman_active": false, "kinetic_energy": "Sr 62%, O 33%"}, {"frequency_cm-1": 84, "symmetry": "E1g", "relative_intensity": null, "raman_active": true, "kinetic_energy": "Sr 64%, As 18%, O 17%"}, {"frequency_cm-1": 88, "symmetry": "E2g", "relative_intensity": null, "raman_active": true, "kinetic_energy": "Sr 59%, As 24%, O 17%"}, {"frequency_cm-1": 95, "symmetry": "E2u", "relative_intensity": null, "raman_active": false, "kinetic_energy": "Sr 63%, As 23%"}, {"frequency_cm-1": 102, "symmetry": "Ag", "relative_intensity": null, "raman_active": true, "kinetic_energy": "Sr 64%, As 22%"}, {"frequency_cm-1": 104, "symmetry": "Bu", "relative_intensity": null, "raman_active": false, "kinetic_energy": "As 37%, Sr 34%, O 30%", "motion": "shifts AsO₄ groups"}, {"frequency_cm-1": 104, "symmetry": "Bg", "relative_intensity": null, "raman_active": false, "kinetic_energy": "Sr 55%, O 23%, As 22%"}, {"frequency_cm-1": 120, "symmetry": "E2g", "relative_intensity": null, "raman_active": true, "kinetic_energy": "O 36%, Sr 34%, As 30%", "motion": "shifts AsO₄ groups"}, {"frequency_cm-1": 121, "symmetry": "Bg", "relative_intensity": null, "raman_active": false, "kinetic_energy": "Sr 63%, O 37%"}, {"frequency_cm-1": 121, "symmetry": "Au (∥ c)", "relative_intensity": 1, "raman_active": false, "kinetic_energy": "Sr 88%"}, {"frequency_cm-1": 123, "symmetry": "Ag", "relative_intensity": null, "raman_active": true, "kinetic_energy": "As 35%, O 33%, Sr 31%", "motion": "shifts AsO₄ groups"}, {"frequency_cm-1": 126, "symmetry": "Bu", "relative_intensity": null, "raman_active": false, "kinetic_energy": "Sr 71%, As 17%"}, {"frequency_cm-1": 131, "symmetry": "E1u (⊥ c)", "relative_intensity": 13, "raman_active": false, "kinetic_energy": "Sr 58%, O 22%, As 20%"}, {"frequency_cm-1": 136, "symmetry": "E1g", "relative_intensity": null, "raman_active": true, "kinetic_energy": "O 54%, Sr 44%"}, {"frequency_cm-1": 142, "symmetry": "Ag", "relative_intensity": null, "raman_active": true, "kinetic_energy": "As 40%, Sr 32%, O 28%", "motion": "shifts AsO₄ groups"}, {"frequency_cm-1": 142, "symmetry": "Bu", "relative_intensity": null, "raman_active": false, "kinetic_energy": "Sr 68%, O 24%"}, {"frequency_cm-1": 147, "symmetry": "Au (∥ c)", "relative_intensity": 0, "raman_active": false, "kinetic_energy": "O 97%"}, {"frequency_cm-1": 148, "symmetry": "E1u (⊥ c)", "relative_intensity": 24, "raman_active": false, "kinetic_energy": "Sr 71%, O 18%"}, {"frequency_cm-1": 151, "symmetry": "E2g", "relative_intensity": null, "raman_active": true, "kinetic_energy": "Sr 41%, O 30%, As 29%"}, {"frequency_cm-1": 153, "symmetry": "E2u", "relative_intensity": null, "raman_active": false, "kinetic_energy": "O 59%, Sr 33%"}, {"frequency_cm-1": 162, "symmetry": "Ag", "relative_intensity": null, "raman_active": true, "kinetic_energy": "Sr 89%"}, {"frequency_cm-1": 166, "symmetry": "E1g", "relative_intensity": null, "raman_active": true, "kinetic_energy": "Sr 39%, O 35%, As 27%"}, {"frequency_cm-1": 167, "symmetry": "Bg", "relative_intensity": null, "raman_active": false, "kinetic_energy": "O 50%, As 35%, Sr 16%"}, {"frequency_cm-1": 169, "symmetry": "E1u (⊥ c)", "relative_intensity": 8, "raman_active": false, "kinetic_energy": "O 38%, As 33%, Sr 29%", "motion": "shifts AsO₄ groups"}, {"frequency_cm-1": 170, "symmetry": "E2g", "relative_intensity": null, "raman_active": true, "kinetic_energy": "Sr 60%, O 30%"}, {"frequency_cm-1": 171, "symmetry": "Bu", "relative_intensity": null, "raman_active": false, "kinetic_energy": "O 50%, As 42%", "motion": "shifts AsO₄ groups"}, {"frequency_cm-1": 176, "symmetry": "E2u", "relative_intensity": null, "raman_active": false, "kinetic_energy": "O 49%, Sr 31%, As 20%"}, {"frequency_cm-1": 184, "symmetry": "Au (∥ c)", "relative_intensity": 19, "raman_active": false, "kinetic_energy": "Sr 47%, As 29%, O 25%"}, {"frequency_cm-1": 191, "symmetry": "Bu", "relative_intensity": null, "raman_active": false, "kinetic_energy": "O 63%, Sr 24%"}, {"frequency_cm-1": 195, "symmetry": "Ag", "relative_intensity": null, "raman_active": true, "kinetic_energy": "O 82%", "motion": "turns AsO₄ groups"}, {"frequency_cm-1": 196, "symmetry": "E2g", "relative_intensity": null, "raman_active": true, "kinetic_energy": "O 59%, Sr 25%, As 17%"}, {"frequency_cm-1": 203, "symmetry": "Ag", "relative_intensity": null, "raman_active": true, "kinetic_energy": "Sr 63%, O 27%"}, {"frequency_cm-1": 204, "symmetry": "Bg", "relative_intensity": null, "raman_active": false, "kinetic_energy": "O 61%, Sr 29%"}, {"frequency_cm-1": 204, "symmetry": "Bu", "relative_intensity": null, "raman_active": false, "kinetic_energy": "Sr 90%"}, {"frequency_cm-1": 217, "symmetry": "E1u (⊥ c)", "relative_intensity": 4, "raman_active": false, "kinetic_energy": "O 68%, Sr 24%", "motion": "turns AsO₄ groups"}, {"frequency_cm-1": 232, "symmetry": "E2u", "relative_intensity": null, "raman_active": false, "kinetic_energy": "O 87%", "motion": "turns AsO₄ groups"}, {"frequency_cm-1": 234, "symmetry": "Bg", "relative_intensity": null, "raman_active": false, "kinetic_energy": "O 85%, Sr 15%", "motion": "turns AsO₄ groups"}, {"frequency_cm-1": 237, "symmetry": "E1g", "relative_intensity": null, "raman_active": true, "kinetic_energy": "O 85%", "motion": "turns AsO₄ groups"}, {"frequency_cm-1": 241, "symmetry": "Au (∥ c)", "relative_intensity": 2, "raman_active": false, "kinetic_energy": "O 92%", "motion": "turns AsO₄ groups"}, {"frequency_cm-1": 302, "symmetry": "E2g", "relative_intensity": null, "raman_active": true, "kinetic_energy": "O 90%"}, {"frequency_cm-1": 302, "symmetry": "E1u (⊥ c)", "relative_intensity": 22, "raman_active": false, "kinetic_energy": "O 90%"}, {"frequency_cm-1": 330, "symmetry": "Bg", "relative_intensity": null, "raman_active": false, "kinetic_energy": "O 98%", "motion": "bends AsO₄ groups"}, {"frequency_cm-1": 334, "symmetry": "E1g", "relative_intensity": null, "raman_active": true, "kinetic_energy": "O 98%", "motion": "bends AsO₄ groups"}, {"frequency_cm-1": 338, "symmetry": "E2u", "relative_intensity": null, "raman_active": false, "kinetic_energy": "O 98%", "motion": "bends AsO₄ groups"}, {"frequency_cm-1": 352, "symmetry": "Ag", "relative_intensity": null, "raman_active": true, "kinetic_energy": "O 92%", "motion": "bends AsO₄ groups"}, {"frequency_cm-1": 355, "symmetry": "E2g", "relative_intensity": null, "raman_active": true, "kinetic_energy": "O 98%", "motion": "bends AsO₄ groups"}, {"frequency_cm-1": 370, "symmetry": "E1u (⊥ c)", "relative_intensity": 3, "raman_active": false, "kinetic_energy": "O 94%", "motion": "bends AsO₄ groups"}, {"frequency_cm-1": 373, "symmetry": "Bu", "relative_intensity": null, "raman_active": false, "kinetic_energy": "O 84%", "motion": "bends AsO₄ groups"}, {"frequency_cm-1": 381, "symmetry": "Au (∥ c)", "relative_intensity": 17, "raman_active": false, "kinetic_energy": "O 85%", "motion": "bends AsO₄ groups"}, {"frequency_cm-1": 383, "symmetry": "Au (∥ c)", "relative_intensity": 21, "raman_active": false, "kinetic_energy": "O 92%", "motion": "bends AsO₄ groups"}, {"frequency_cm-1": 388, "symmetry": "E2u", "relative_intensity": null, "raman_active": false, "kinetic_energy": "O 81%, As 19%", "motion": "bends AsO₄ groups"}, {"frequency_cm-1": 389, "symmetry": "E1u (⊥ c)", "relative_intensity": 22, "raman_active": false, "kinetic_energy": "O 75%, As 23%", "motion": "bends AsO₄ groups"}, {"frequency_cm-1": 391, "symmetry": "E2g", "relative_intensity": null, "raman_active": true, "kinetic_energy": "O 71%, As 27%", "motion": "bends AsO₄ groups"}, {"frequency_cm-1": 405, "symmetry": "Bu", "relative_intensity": null, "raman_active": false, "kinetic_energy": "O 82%, As 17%", "motion": "bends AsO₄ groups"}, {"frequency_cm-1": 414, "symmetry": "Ag", "relative_intensity": null, "raman_active": true, "kinetic_energy": "O 77%, As 19%", "motion": "bends AsO₄ groups"}, {"frequency_cm-1": 419, "symmetry": "E1g", "relative_intensity": null, "raman_active": true, "kinetic_energy": "O 81%, As 18%", "motion": "bends AsO₄ groups"}, {"frequency_cm-1": 426, "symmetry": "E1u (⊥ c)", "relative_intensity": 28, "raman_active": false, "kinetic_energy": "O 81%, As 18%", "motion": "bends AsO₄ groups"}, {"frequency_cm-1": 437, "symmetry": "Ag", "relative_intensity": null, "raman_active": true, "kinetic_energy": "O 81%, As 18%", "motion": "bends AsO₄ groups"}, {"frequency_cm-1": 447, "symmetry": "Bg", "relative_intensity": null, "raman_active": false, "kinetic_energy": "O 87%", "motion": "bends AsO₄ groups"}, {"frequency_cm-1": 451, "symmetry": "E2g", "relative_intensity": null, "raman_active": true, "kinetic_energy": "O 83%, As 16%", "motion": "bends AsO₄ groups"}, {"frequency_cm-1": 451, "symmetry": "Bu", "relative_intensity": null, "raman_active": false, "kinetic_energy": "O 87%", "motion": "bends AsO₄ groups"}, {"frequency_cm-1": 803, "symmetry": "E1u (⊥ c)", "relative_intensity": 100, "raman_active": false, "kinetic_energy": "O 83%, As 17%", "motion": "stretches As–O antisymmetrically"}, {"frequency_cm-1": 806, "symmetry": "E2g", "relative_intensity": null, "raman_active": true, "kinetic_energy": "O 83%, As 17%", "motion": "stretches As–O antisymmetrically"}, {"frequency_cm-1": 808, "symmetry": "Bu", "relative_intensity": null, "raman_active": false, "kinetic_energy": "O 87%", "motion": "stretches As–O"}, {"frequency_cm-1": 811, "symmetry": "Ag", "relative_intensity": null, "raman_active": true, "kinetic_energy": "O 85%", "motion": "stretches As–O"}, {"frequency_cm-1": 811, "symmetry": "Au (∥ c)", "relative_intensity": 66, "raman_active": false, "kinetic_energy": "O 81%, As 19%", "motion": "stretches As–O antisymmetrically"}, {"frequency_cm-1": 814, "symmetry": "E2g", "relative_intensity": null, "raman_active": true, "kinetic_energy": "O 85%, As 15%", "motion": "stretches As–O"}, {"frequency_cm-1": 815, "symmetry": "E1g", "relative_intensity": null, "raman_active": true, "kinetic_energy": "O 80%, As 20%", "motion": "stretches As–O antisymmetrically"}, {"frequency_cm-1": 820, "symmetry": "E2u", "relative_intensity": null, "raman_active": false, "kinetic_energy": "O 80%, As 20%", "motion": "stretches As–O antisymmetrically"}, {"frequency_cm-1": 826, "symmetry": "Ag", "relative_intensity": null, "raman_active": true, "kinetic_energy": "O 90%", "motion": "stretches As–O"}, {"frequency_cm-1": 827, "symmetry": "E1u (⊥ c)", "relative_intensity": 12, "raman_active": false, "kinetic_energy": "O 94%", "motion": "stretches As–O"}, {"frequency_cm-1": 831, "symmetry": "Bg", "relative_intensity": null, "raman_active": false, "kinetic_energy": "O 79%, As 21%", "motion": "stretches As–O antisymmetrically"}, {"frequency_cm-1": 834, "symmetry": "Bu", "relative_intensity": null, "raman_active": false, "kinetic_energy": "O 94%", "motion": "stretches As–O"}, {"frequency_cm-1": 837, "symmetry": "E2g", "relative_intensity": null, "raman_active": true, "kinetic_energy": "O 92%", "motion": "stretches As–O"}, {"frequency_cm-1": 843, "symmetry": "Ag", "relative_intensity": null, "raman_active": true, "kinetic_energy": "O 84%, As 16%", "motion": "stretches As–O antisymmetrically"}, {"frequency_cm-1": 845, "symmetry": "E1u (⊥ c)", "relative_intensity": 14, "raman_active": false, "kinetic_energy": "O 81%, As 19%", "motion": "stretches As–O antisymmetrically"}, {"frequency_cm-1": 871, "symmetry": "Bu", "relative_intensity": null, "raman_active": false, "kinetic_energy": "O 78%, As 21%", "motion": "stretches As–O antisymmetrically"}]}, "structure": {"cell": {"a": 10.063, "c": 7.419}, "sites": [["Sr", "4f", "1/3", "2/3", 0.001], ["Sr", "6h", 0.0101, 0.2562, 0.25], ["As", "6h", 0.4, 0.3672, 0.25], ["O", "2a", 0, 0, 0.25], ["O", "6h", 0.1595, 0.6746, 0.25], ["O", "6h", 0.5327, 0.1272, 0.25], ["O", "12i", 0.0934, 0.3454, 0.5668]], "relaxed_in": "r²SCAN", "starting_structure": "a calculated one from the Alexandria database"}, "ground_state": {"method": "r²SCAN", "program": "dft", "energy_above_hull_meV_per_atom": 21, "magnetic_order": "antiferromagnetic"}, "notes_on_the_results": {"notes": ["The Born charges, as means over directions and each element's atoms, are 2.49 for Sr, 3.20 for As and −1.69 for O. A line's dipole needn't follow from the mean Born charges, since their principal values run from −2.57 to −0.69 for O."]}, "run_times": {"this_property": ["r²SCAN finite-difference Γ-point phonons with their ground state (42 atoms, 36 k-points, spin-polarised): 62 min on 16 vCPUs (Intel Xeon).", "r²SCAN single point with Berry-phase polarisation, 28 runs (42 atoms, 36 k-points, spin-polarised): 21 s to 3.9 min each on 16 vCPUs, summing to 33 min.", "HSE06 single point (42 atoms, 12 k-points, spin-polarised): 2.1 min on 16 vCPUs (Intel Xeon).", "HSE06 DFPT permittivity and Born charges with their ground state (42 atoms, 12 k-points, further k-points of its own for the field's response, spin-polarised): 36 min on 32 vCPUs (Intel Xeon).", "Together these used 45 vCPU-hours."]}}